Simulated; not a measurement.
{"formula": "Cr2MoO6", "space_group": "P4_2/mnm", "property": "phonon spectrum", "method": {"name": "harmonic phonons by finite displacements in r²SCAN+U", "program": "The DFT code for the forces and phonopy 4.13 for the interpolation, with our own scripts for the force constants and sums", "known_error": "In our tests of r²SCAN on magnetic insulators, mostly with a U, the highest optical frequency at Γ, without any longitudinal shift, was typically 1% from the measured one and at worst 35% (17 crystals), and the entropy, which lacks the spins' part, up to 22% too low (4)."}, "notes": ["The force constants are from frozen waves at 6 distinct wavevectors, on a superlattice that is at least 9 Å across.", "The LO–TO splitting is from Born charges and ε∞ found by perturbation theory with PBEsol+U, on the crystal as relaxed in PBEsol+U, with a U of 2.8 eV on Cr and 4.38 eV on Mo, so the longitudinal modes and the highest frequency are less sure than the rest.", "On a superlattice under 10 Å across the displacements may be off by 5% or more, since it has few of the long waves on which they rest.", "The sums over the modes are given whether or not the crystal survives to each temperature, and leave out anharmonicity, thermal expansion and the spins' part.", "An instability between the calculated wavevectors could be missed, as could a weak one to a uniform strain.", "The Debye temperature is that of a Debye spectrum with the same mean frequency, and can lie far from the usual one, which rests on the sound waves.", "The dispersion's lines are in the reciprocal axes of the conventional cell, and run from Γ up to the wave that doubles the primitive cell. A point with * is interpolated, which is least sure for the lowest branches, and can make a real mode imaginary. At ζ = 0 the longitudinal modes have their shift for that direction. On a superlattice under 10 Å across, a low mode with * can be off by half or more, as one was in our test of HfVGe.", "The remaining notes are on the crystal's structure and ground state.", "In our tests on oxides, the gap in r²SCAN with a U missed measured ones by 0.5 eV on average, and was about as often too wide as too narrow.", "r²SCAN+U can choose the wrong magnetic order, or give one to a crystal that really has none."], "values": {"has_imaginary_modes": false, "highest_frequency_cm-1": 811, "optical_frequencies_at_gamma_cm-1": [105, 105, 146, 207, 207, 214, 250, 264, 267, 281, 281, 290, 290, 315, 315, 318, 334, 334, 344, 351, 351, 360, 360, 363, 363, 415, 419, 440, 443, 445, 445, 449, 449, 514, 514, 515, 515, 534, 539, 558, 593, 593, 608, 608, 622, 639, 645, 680, 760, 798, 811], "frequencies_at_zone_boundary_cm-1": {"Z": [77, 77, 84, 84, 163, 163, 183, 183, 201, 201, 243, 243, 273, 273, 322, 322, 328, 328, 331, 331, 331, 331, 344, 344, 357, 357, 378, 378, 432, 432, 444, 444, 446, 446, 479, 479, 515, 515, 538, 538, 557, 557, 560, 560, 611, 611, 620, 620, 641, 641, 755, 755, 804, 804], "M": [106, 106, 118, 118, 156, 156, 192, 192, 207, 207, 263, 263, 284, 284, 298, 298, 300, 300, 303, 303, 355, 355, 356, 356, 357, 357, 385, 385, 406, 406, 426, 426, 454, 454, 471, 471, 513, 513, 520, 520, 524, 524, 526, 526, 605, 605, 616, 616, 711, 711, 730, 730, 799, 799], "A": [118, 118, 124, 124, 157, 157, 207, 207, 244, 244, 248, 248, 267, 267, 277, 277, 293, 293, 305, 305, 313, 313, 356, 356, 368, 368, 408, 408, 414, 414, 443, 443, 443, 443, 474, 474, 500, 500, 525, 525, 531, 531, 555, 555, 563, 563, 629, 629, 708, 708, 732, 732, 798, 798], "R": [130, 130, 174, 174, 184, 184, 188, 188, 217, 217, 234, 234, 266, 266, 284, 284, 297, 297, 327, 327, 329, 329, 339, 339, 363, 363, 400, 400, 415, 415, 443, 443, 460, 460, 476, 476, 489, 489, 522, 522, 560, 560, 587, 587, 611, 611, 633, 633, 686, 686, 728, 728, 794, 794], "X": [138, 138, 175, 175, 177, 177, 183, 183, 201, 201, 227, 227, 267, 267, 288, 288, 304, 304, 329, 329, 355, 355, 360, 360, 366, 366, 386, 386, 426, 426, 431, 431, 450, 450, 466, 466, 484, 484, 524, 524, 560, 560, 576, 576, 629, 629, 629, 629, 686, 686, 722, 722, 799, 799]}, "dispersion_cm-1": {"(ζ, 0, 0)": {"ζ = 0": [0, 0, 0, 105, 107, 146, 207, 207, 214, 250, 264, 267, 281, 290, 290, 293, 315, 318, 322, 334, 334, 344, 351, 353, 359, 363, 363, 411, 415, 419, 440, 443, 445, 445, 449, 459, 514, 515, 515, 521, 534, 539, 558, 593, 608, 608, 622, 639, 645, 680, 743, 760, 798, 811], "ζ = 1/4*": [82, 114, 129, 135, 135, 164, 182, 200, 204, 232, 239, 246, 260, 283, 294, 307, 319, 324, 325, 335, 341, 343, 353, 355, 357, 364, 381, 403, 414, 421, 430, 441, 443, 451, 459, 460, 495, 502, 526, 528, 542, 550, 560, 589, 615, 622, 622, 640, 664, 671, 735, 750, 793, 810], "ζ = 1/2": [138, 138, 175, 175, 177, 177, 183, 183, 201, 201, 227, 227, 267, 267, 288, 288, 304, 304, 329, 329, 355, 355, 360, 360, 366, 366, 386, 386, 426, 426, 431, 431, 450, 450, 466, 466, 484, 484, 524, 524, 560, 560, 576, 576, 629, 629, 629, 629, 686, 686, 722, 722, 799, 799]}, "(ζ, ζ, 0)": {"ζ = 0": [0, 0, 0, 105, 107, 146, 207, 207, 214, 250, 264, 267, 281, 290, 290, 293, 315, 318, 322, 334, 334, 344, 351, 353, 359, 363, 363, 411, 415, 419, 440, 443, 445, 445, 449, 459, 514, 515, 515, 521, 534, 539, 558, 593, 608, 608, 622, 639, 645, 680, 743, 760, 798, 811], "ζ = 1/4*": [88, 108, 119, 162, 166, 186, 189, 194, 205, 227, 229, 233, 264, 275, 298, 301, 313, 316, 323, 332, 338, 340, 352, 357, 359, 366, 391, 406, 409, 416, 423, 443, 445, 451, 462, 464, 484, 520, 524, 525, 529, 536, 562, 588, 601, 609, 627, 634, 673, 690, 726, 755, 791, 809], "ζ = 1/2": [106, 106, 118, 118, 156, 156, 192, 192, 207, 207, 263, 263, 284, 284, 298, 298, 300, 300, 303, 303, 355, 355, 356, 356, 357, 357, 385, 385, 406, 406, 426, 426, 454, 454, 471, 471, 513, 513, 520, 520, 524, 524, 526, 526, 605, 605, 616, 616, 711, 711, 730, 730, 799, 799]}, "(0, 0, ζ)": {"ζ = 0": [0, 0, 0, 105, 105, 146, 207, 207, 214, 250, 264, 267, 281, 281, 290, 290, 315, 315, 334, 334, 344, 351, 351, 351, 359, 359, 363, 363, 419, 440, 443, 445, 445, 449, 449, 514, 514, 515, 515, 531, 534, 558, 584, 593, 593, 608, 608, 622, 639, 645, 732, 760, 798, 811], "ζ = 1/4*": [44, 44, 85, 101, 101, 156, 204, 204, 218, 219, 245, 257, 257, 296, 313, 313, 317, 320, 320, 334, 334, 349, 349, 352, 358, 358, 358, 380, 424, 438, 444, 444, 448, 448, 455, 506, 514, 514, 524, 524, 552, 557, 577, 577, 593, 616, 616, 620, 640, 643, 741, 760, 800, 809], "ζ = 1/2": [77, 77, 84, 84, 163, 163, 183, 183, 201, 201, 243, 243, 273, 273, 322, 322, 328, 328, 331, 331, 331, 331, 344, 344, 357, 357, 378, 378, 432, 432, 444, 444, 446, 446, 479, 479, 515, 515, 538, 538, 557, 557, 560, 560, 611, 611, 620, 620, 641, 641, 755, 755, 804, 804]}}, "density_of_states": {"bin_width_cm-1": 50, "percent_of_modes": [0, 1, 5, 8, 8, 6, 14, 9, 10, 8, 8, 6, 7, 3, 4, 3, 2]}, "mean_frequency_cm-1": 410, "mean_frequency_by_element_cm-1": {"Cr": 306, "Mo": 252, "O": 471}, "debye_temperature_of_the_mean_frequency_K": 787, "widest_gap_cm-1": 31, "branch_groups": [{"branches": 52, "range_cm-1": [0, 760], "kinetic_energy_percent": {"O": 65, "Cr": 23, "Mo": 12}}, {"branches": 2, "range_cm-1": [791, 811], "kinetic_energy_percent": {"O": 98}}], "zero_point_energy_meV_per_atom": 76.3, "vibrational_free_energy_meV_per_atom": {"50 K": 76, "100 K": 76, "200 K": 70, "298 K": 58, "600 K": -13, "1000 K": -162}, "vibrational_entropy_J_per_K_mol_atoms": {"50 K": 0.4, "100 K": 2.4, "200 K": 8.6, "298 K": 14.9, "600 K": 29.4, "1000 K": 41.4}, "isochoric_heat_capacity_J_per_K_mol_atoms": {"50 K": 1.2, "100 K": 5.2, "200 K": 13.3, "298 K": 17.9, "600 K": 22.7, "1000 K": 24.1}, "isochoric_specific_heat_at_298_K_J_per_g_K": 0.545, "mean_on_site_force_constant_N_per_m": {"Cr": 333, "Mo": 487, "O": 237}, "rms_displacement_along_one_axis_at_298_K_Å": {"Cr": 0.055, "Mo": 0.053, "O": 0.068}, "rms_displacement_along_one_axis_at_0_K_Å": {"Cr": 0.036, "Mo": 0.031, "O": 0.052}, "rms_displacement_by_axis_at_298_K_Å": {"Cr": {"c": 0.051, "perpendicular to c": 0.057}, "Mo": {"c": 0.05, "perpendicular to c": 0.055}, "O": {"c": 0.063, "perpendicular to c": 0.07}}}, "structure": {"cell": {"a": 4.582, "c": 8.852}, "sites": [["Cr", "4e", 0, 0, 0.3351], ["Mo", "2a", 0, 0, 0], ["O", "4f", 0.3001, 0.3001, 0], ["O", "8j", 0.3045, 0.3045, 0.3397]], "relaxed_in": "r²SCAN+U (U = 1 eV on Cr and 2.7 eV on Mo)", "starting_structure": "a guess, made by putting other elements into another crystal's structure, and relaxing or resizing it with learned potentials"}, "ground_state": {"method": "r²SCAN+U", "program": "dft", "energy_above_hull_meV_per_atom": 12, "magnetic_order": "antiferromagnetic"}, "notes_on_the_results": {"notes": ["The optical frequencies at Γ are without the shift of the longitudinal modes, which takes none above the highest.", "The zone's boundary is listed only where a wave doubles the cell. The softest mode there has 48% of its kinetic energy on Mo, 31% on Cr and 21% on O, and moves the atoms mostly perpendicular to c. Mo moves furthest.", "The forces are those of its calculated antiferromagnetic order at 0 K."]}, "run_times": {"this_property": ["r²SCAN+U single point (18 atoms, 128 k-points, spin-polarised): 36 s on 4 vCPUs (AMD EPYC).", "r²SCAN+U single point, 41 runs (spin-polarised): from 19 s (18 atoms, 128 k-points) to 66 s (36 atoms, 64 k-points) on 16 vCPUs (AMD EPYC), summing to 33 min.", "PBEsol+U single point, 2 runs (18 atoms, spin-polarised): 9 s (75 k-points) and 23 s (192 k-points) on 4 vCPUs (AMD EPYC).", "PBEsol+U relaxation (18 atoms, 75 k-points, spin-polarised, 5 steps): 22 s on 4 vCPUs (AMD EPYC).", "PBEsol+U single point with band energies (18 atoms, 192 k-points, bands at 59 k-points, spin-polarised): 16 s on 16 vCPUs (AMD EPYC).", "PBEsol+U single point with band energies (18 atoms, 192 k-points, bands at 31 k-points, spin-polarised): 37 s on 4 vCPUs (AMD EPYC).", "PBEsol+U DFPT permittivity and Born charges with their ground state (18 atoms, 128 k-points, further k-points of its own for the field's response, spin-polarised): 52 s on 16 vCPUs (AMD EPYC).", "phonopy, phonon spectrum and thermal properties from given force constants (18 atoms): 3 s on 4 vCPUs (AMD EPYC).", "phonopy, phonon density of states from given force constants (18 atoms): 2 s on 4 vCPUs (AMD EPYC).", "phonopy, phonon dispersion from given force constants (18 atoms): 2 s on 4 vCPUs (AMD EPYC).", "Together these used 9.2 vCPU-hours."]}}